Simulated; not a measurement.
{"formula": "Rb(H2SeO3)(HSeO3)", "space_group": "P2_12_12_1", "property": "an insulator's gap by GW with its levels iterated, and r²SCAN's screening held", "method": {"name": "evGW₀, starting from the crystal as relaxed in r²SCAN", "program": "VASP 6.6.1; our DFT code", "as_run": ["evGW₀, by VASP on top of our DFT code's G₀W₀, on the structure that r²SCAN relaxed in our DFT code, without spin–orbit coupling or phonons. The levels in G are iterated, while the orbitals and the screening stay r²SCAN's."], "by_quantity": ["band gap, least direct gap: evGW₀"], "in_general": "The quasiparticle levels are put back into the Green's function until they reproduce themselves, while the orbitals and the screening stay r²SCAN's. That suits s and p semiconductors, and fails where r²SCAN's bands are poor. Spin–orbit coupling and phonons are left out. On nine simple solids it missed measured gaps, with phonons' effect removed, by 0.1 eV on average and 0.4 at worst. Our DFT code calculates the first step and VASP the further cycles. Our own scripts extrapolate the first step in plane waves and k-points, add the cycles' change, and interpolate onto denser bands."}, "notes": ["evGW₀, by VASP on top of our DFT code's G₀W₀, on the structure that r²SCAN relaxed in our DFT code, without spin–orbit coupling or phonons. The levels in G are iterated, while the orbitals and the screening stay r²SCAN's."], "structure": {"cell": {"a": 5.941, "b": 6.268, "c": 17.84}, "sites": [["Rb", "4a", 0.016, 0.0224, 0.3341], ["H", "4a", 0.0269, 0.2485, 0.7174], ["H", "4a", 0.1502, 0.0416, 0.1375], ["H", "4a", 0.2275, 0.7041, 0.5158], ["Se", "4a", 0.0215, 0.9171, 0.9945], ["Se", "4a", 0.0378, 0.4476, 0.8557], ["O", "4a", 0.0276, 0.4461, 0.4129], ["O", "4a", 0.055, 0.72, 0.8311], ["O", "4a", 0.1742, 0.3234, 0.7879], ["O", "4a", 0.2053, 0.5654, 0.5444], ["O", "4a", 0.2389, 0.9025, 0.6773], ["O", "4a", 0.2437, 0.0721, 0.9769]], "relaxed_in": "r²SCAN", "starting_structure": "a measured one from the Crystallography Open Database"}, "values": {"band_gap_by_evGW₀_in_eV": 7.46, "least_direct_gap_by_evGW₀_in_eV": 7.58}, "notes_on_the_results": {"notes": ["Band gap by evGW₀: 7.46 eV, indirect, from the zone-boundary point k = (0, 0.5, 0) to Γ. The least direct gap is 7.58 eV, at the zone-boundary point k = (0, 0.5, 0). Here k is in the reciprocal axes of the conventional cell.", "Between the two edge states r²SCAN gives a gap of 4.62 eV, one step of GW from it gives 7.12 and evGW₀ gives 7.46.", "One step keeps only the share Z of the correction, 0.79 at the top and 0.83 at the bottom, and iterating the levels restores part of the rest.", "Convergence: the first step is our DFT code's, extrapolated in its k-mesh and basis, with a remainder that is fitted to higher cutoffs in small cells. What the cycles add to it is VASP's, on 4 k-points with the screening cut off at 100 eV. The numerical error is about ±0.10 eV, its largest part from the first step's extrapolations."], "on_the_method": {"caveats": ["The numerical error is about ±0.10 eV, its largest part from the first step's extrapolations."], "uncertainty_of_the_calculation": {"band gap": "0.1 eV"}}}, "run_times": {"this_calculation": ["Our DFT code, G₀W₀@r²SCAN quasiparticle energies with their ground state, 3 runs (48 atoms): from 46 s (2 k-points, 1,783 bands, 105 eV screening cutoff) to 3.0 min (9 k-points, 1,669 bands, 100 eV screening cutoff) on 16 vCPUs, summing to 4.9 min.", "Our DFT code, G₀W₀@r²SCAN quasiparticle energies with their ground state (48 atoms, 2 k-points, 1,669 bands, 100 eV screening cutoff): 40 s on 4 vCPUs (AMD EPYC).", "Our DFT code, G₀W₀@r²SCAN quasiparticle energies with their ground state, 2 runs (48 atoms, 2 k-points): 59 s (3,357 bands, 165 eV screening cutoff) and 3.5 min (6,484 bands, 260 eV screening cutoff) on 60 vCPUs (AMD EPYC).", "Our DFT code, r²SCAN single point with band energies (48 atoms, 18 k-points, bands at 4 k-points): 17 s on 16 vCPUs (AMD EPYC)."]}}